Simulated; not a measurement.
{"material": "amorphous W₆₈Si₃₂", "nominal_atomic_percent": {"Si": 32.0, "W": 68.0}, "how_its_cells_were_made": "The learned potential PET-MAD-S 1.6 cooled 6 melts of about 100 atoms (starting temperature 2900 to 3300 K) at 31 to 36 K/ps, with its pressure corrected to DFT's, to 45% of their starting temperature, and then to 300 K in a few ps. VASP, in r²SCAN at one k-point, without spin, then relaxed each glass's atoms and volume at 0 K. So fast a quench leaves more disorder than a real glass has, and the composition may really crystallise or unmix.", "cell": "Number 4 of 6. One cell's values scatter about the glass's.", "atoms_in_the_cell": {"Si": 32, "W": 68}, "structure": {"method": "A learned potential's quench, relaxed in r²SCAN by VASP.", "cubic_cell_side_angstrom": 11.488, "positions_angstrom": {"Si": [[1.0, 10.92, 4.47], [7.08, 0.37, 1.25], [6.24, 5.94, 4.97], [4.36, 0.91, 5.01], [3.64, 8.29, 2.38], [11.15, 4.24, 9.58], [10.01, 8.81, 9.81], [3.11, 1.22, 0.27], [4.55, 0.0, 8.21], [10.86, 8.93, 5.08], [10.86, 11.37, 7.11], [9.6, 0.11, 0.77], [1.85, 7.06, 7.63], [11.06, 6.9, 11.35], [5.26, 3.69, 1.82], [9.2, 3.86, 1.5], [8.93, 2.97, 5.04], [1.88, 9.23, 0.77], [6.47, 2.07, 3.1], [5.99, 7.04, 10.25], [3.61, 5.16, 6.38], [7.63, 0.47, 9.26], [1.23, 10.97, 8.85], [9.79, 8.54, 2.77], [7.36, 9.55, 2.16], [8.9, 5.35, 8.25], [1.41, 2.39, 6.59], [8.64, 0.26, 4.86], [6.33, 6.28, 7.56], [0.76, 5.92, 3.24], [4.07, 4.01, 8.92], [6.82, 8.6, 6.79]], "W": [[10.85, 9.46, 0.64], [5.5, 0.45, 10.7], [9.38, 7.73, 6.76], [10.44, 10.93, 3.21], [8.99, 5.76, 5.08], [7.71, 10.04, 10.97], [8.72, 10.01, 7.94], [4.21, 5.48, 11.43], [6.52, 2.1, 5.6], [10.99, 6.59, 8.66], [9.18, 5.26, 10.82], [4.63, 3.74, 4.32], [7.66, 7.11, 3.11], [6.04, 2.23, 8.44], [5.6, 8.48, 3.96], [0.2, 9.08, 7.47], [4.02, 6.5, 8.75], [4.92, 5.98, 2.64], [2.06, 8.78, 5.56], [3.71, 8.08, 10.97], [0.08, 1.94, 8.6], [3.25, 10.58, 10.41], [2.51, 4.06, 2.39], [4.22, 1.43, 2.38], [1.67, 4.5, 7.94], [6.3, 11.22, 3.78], [10.1, 11.45, 9.73], [5.73, 9.35, 9.19], [6.77, 11.27, 6.77], [7.47, 4.17, 6.68], [8.62, 7.77, 0.48], [1.74, 5.91, 10.23], [8.89, 1.45, 7.11], [2.14, 0.05, 6.55], [7.01, 5.35, 0.78], [9.87, 6.09, 2.2], [2.07, 6.68, 1.31], [4.55, 7.47, 6.28], [10.76, 4.02, 3.75], [10.6, 3.98, 6.84], [4.62, 10.02, 6.11], [0.24, 6.42, 5.81], [8.98, 1.68, 2.59], [4.72, 2.97, 11.07], [3.93, 2.64, 6.66], [6.56, 4.72, 9.5], [0.23, 2.06, 2.07], [0.86, 0.58, 11.06], [1.66, 11.31, 1.96], [0.23, 4.61, 0.89], [2.92, 1.7, 9.07], [1.65, 4.28, 5.06], [7.48, 4.27, 3.35], [2.95, 6.55, 4.28], [1.01, 8.58, 3.13], [8.29, 9.21, 4.75], [11.02, 1.51, 5.1], [10.36, 2.44, 11.29], [8.82, 2.95, 9.21], [1.06, 8.52, 10.02], [1.77, 3.27, 10.81], [5.87, 7.88, 1.04], [8.07, 7.54, 9.09], [2.19, 1.82, 3.99], [7.37, 2.74, 11.46], [3.08, 9.19, 8.18], [4.87, 10.28, 1.3], [3.42, 10.48, 3.76]]}}, "density": {"method": "The volume that VASP's r²SCAN gave after the learned potential's quench.", "known_error": "Against 31 measured amorphous metals it was 3% high on average, and its root-mean-square error in a change was 9%.", "g_per_cm3": 14.7}, "resistivity": {"method": "Calculated by the Kubo–Greenwood formula, in r²SCAN without spin, by our plane-wave PAW DFT code, at 500 eV on a shifted 3×3×3 mesh. The formula's delta function is broadened to a half-width of 0.1 eV at 1/e of its height. The conductivity is averaged over the axes. The structure is VASP's relaxed one, with no thermal motion, so the temperature enters only by the Fermi function. Spin–orbit coupling, localisation beyond the cell, and a real sample's impurities, voids and surfaces are left out.", "known_error": "It narrowly missed our bar on 93 measured amorphous metals with under 40% of Mn, Fe and Co. It was about 10% low on average, and the root-mean-square error of the logarithm was 26% (32% among films), against 53% for one constant. By a split made afterwards, the 71 that are based on transition metals give 21% against 28%, with 83% of clearly different pairs in the right order, where our bar is 85%. All ten that measure over 300 µΩ cm came out at 0.4 to 0.7 of that. Only one of the 93 held nitrogen, and none was a boride or phosphide of an early transition metal.", "at_300_k_microohm_cm": 162.0, "at_other_broadenings_microohm_cm": {"0.05 eV": 158.0, "0.2 eV": 162.0, "0.4 eV": 157.0}, "notes_on_the_results": {"cautions": ["Among the checked alloys that were calculated at 100 to 200 µΩ cm, one constant did as well as this method (22%), so a small difference from another such alloy may not be real."]}}, "density_of_states": {"method": "Our sums over the same levels, in r²SCAN without spin, by our plane-wave PAW DFT code, each broadened by exp(−x²/s²) with s = 0.15 eV, and counting both spins.", "known_error": "It wasn't checked against measurements. A measured Sommerfeld coefficient is larger than the bare one, by the electrons' coupling to vibrations and spins.", "at_the_fermi_level_per_ev_and_atom": 0.55}, "run_times": ["r²SCAN ground state and Kubo–Greenwood sums in our DFT code (100 atoms): 175 s on 16 vCPUs (AMD EPYC)."]}